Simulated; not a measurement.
{"material": "amorphous Zr₆₂Nb₂₂P₁₀Si₆", "nominal_atomic_percent": {"Nb": 22.0, "P": 10.0, "Si": 6.0, "Zr": 62.0}, "how_its_cells_were_made": "The learned potential PET-MAD-S 1.6 cooled 6 melts of about 100 atoms (starting temperature 2400 to 2800 K) at 26 to 31 K/ps, with its pressure corrected to DFT's, to 45% of their starting temperature, and then to 300 K in a few ps. VASP, in r²SCAN at one k-point, without spin, then relaxed each glass's atoms and volume at 0 K. So fast a quench leaves more disorder than a real glass has, and the composition may really crystallise or unmix.", "cell": "Number 1 of 6. One cell's values scatter about the glass's.", "atoms_in_the_cell": {"Nb": 22, "P": 10, "Si": 6, "Zr": 62}, "structure": {"method": "A learned potential's quench, relaxed in r²SCAN by VASP.", "cubic_cell_side_angstrom": 12.672, "positions_angstrom": {"Nb": [[9.29, 0.08, 6.94], [9.41, 5.46, 5.85], [7.72, 0.91, 9.68], [7.05, 12.11, 2.04], [12.58, 9.77, 12.36], [7.68, 3.89, 3.14], [5.47, 10.27, 6.91], [4.38, 12.57, 4.63], [0.51, 9.19, 4.1], [9.68, 7.85, 8.86], [5.04, 1.76, 9.51], [5.9, 0.52, 11.92], [4.5, 8.05, 0.83], [1.8, 4.25, 3.78], [11.41, 9.34, 2.11], [1.97, 9.82, 1.77], [6.23, 10.49, 0.19], [4.8, 4.28, 8.02], [7.48, 6.0, 8.07], [12.39, 8.84, 9.27], [6.45, 8.4, 8.74], [0.88, 10.3, 6.69]], "P": [[10.32, 4.07, 3.59], [2.94, 2.28, 8.21], [5.93, 9.0, 4.75], [1.17, 5.21, 12.05], [1.48, 12.12, 0.27], [7.8, 11.53, 11.04], [9.04, 3.23, 10.62], [9.54, 11.15, 2.89], [10.49, 8.92, 11.13], [11.43, 2.05, 0.87]], "Si": [[4.15, 2.57, 12.52], [11.55, 1.53, 6.48], [4.99, 8.84, 10.97], [3.99, 5.12, 5.04], [2.6, 1.79, 3.5], [3.05, 6.29, 8.72]], "Zr": [[0.92, 7.27, 1.25], [5.25, 6.28, 10.3], [12.29, 4.6, 1.54], [3.31, 9.09, 8.62], [9.93, 7.42, 0.64], [3.65, 5.34, 0.51], [6.78, 2.32, 1.16], [1.58, 7.4, 6.42], [10.14, 8.9, 4.42], [6.45, 3.62, 11.22], [4.26, 2.49, 5.83], [3.27, 12.32, 7.6], [12.31, 2.16, 3.61], [7.91, 10.71, 8.26], [6.63, 4.65, 5.53], [2.75, 7.09, 3.52], [12.47, 12.19, 8.03], [2.1, 4.45, 6.95], [11.92, 12.22, 1.71], [11.75, 6.68, 11.42], [3.21, 9.66, 5.31], [1.61, 11.98, 3.7], [1.4, 10.86, 10.09], [9.37, 4.07, 0.7], [8.95, 6.36, 3.16], [4.75, 10.24, 2.78], [4.51, 3.61, 2.76], [6.72, 1.39, 4.18], [4.82, 7.15, 6.65], [2.67, 0.83, 10.82], [8.63, 5.87, 10.75], [3.95, 0.3, 1.47], [12.23, 0.43, 11.36], [0.38, 5.83, 9.08], [10.29, 11.21, 9.99], [9.28, 2.58, 5.59], [1.55, 2.31, 0.86], [9.54, 10.73, 0.31], [3.42, 10.6, 12.12], [9.42, 1.23, 2.67], [5.67, 6.74, 3.38], [11.39, 7.24, 6.75], [7.8, 11.18, 4.93], [12.15, 6.37, 3.89], [10.35, 1.61, 9.02], [6.92, 6.11, 0.7], [7.94, 8.07, 6.09], [9.19, 1.06, 12.19], [11.32, 11.99, 4.78], [5.34, 11.33, 9.74], [2.84, 4.01, 10.33], [10.34, 4.63, 8.54], [2.27, 7.64, 11.23], [7.8, 8.81, 11.21], [7.56, 3.27, 8.18], [12.05, 4.19, 6.11], [11.76, 3.51, 11.28], [6.31, 0.53, 7.09], [10.57, 10.06, 7.07], [1.47, 1.4, 5.97], [0.4, 2.46, 8.79], [7.67, 9.06, 2.37]]}}, "density": {"method": "The volume that VASP's r²SCAN gave after the learned potential's quench.", "known_error": "Against 31 measured amorphous metals it was 3% high on average, and its root-mean-square error in a change was 9%.", "g_per_cm3": 6.67}, "resistivity": {"method": "Calculated by the Kubo–Greenwood formula, in r²SCAN without spin, by our plane-wave PAW DFT code, at 500 eV on a shifted 3×3×3 mesh. The formula's delta function is broadened to a half-width of 0.1 eV at 1/e of its height. The conductivity is averaged over the axes. The structure is VASP's relaxed one, with no thermal motion, so the temperature enters only by the Fermi function. Spin–orbit coupling, localisation beyond the cell, and a real sample's impurities, voids and surfaces are left out.", "known_error": "It narrowly missed our bar on 93 measured amorphous metals with under 40% of Mn, Fe and Co. It was about 10% low on average, and the root-mean-square error of the logarithm was 26% (32% among films), against 53% for one constant. By a split made afterwards, the 71 that are based on transition metals give 21% against 28%, with 83% of clearly different pairs in the right order, where our bar is 85%. All ten that measure over 300 µΩ cm came out at 0.4 to 0.7 of that. Only one of the 93 held nitrogen, and none was a boride or phosphide of an early transition metal.", "cautions": ["Some of these results are doubtful; see the notes after them."], "at_300_k_microohm_cm": 167.0, "at_other_broadenings_microohm_cm": {"0.05 eV": 168.0, "0.2 eV": 157.0, "0.4 eV": 151.0}, "notes_on_the_results": {"cautions": ["In this cell, the program found no broadening at which the conductivity is level at 300 K.", "Among the checked alloys that were calculated at 100 to 200 µΩ cm, one constant did as well as this method (22%), so a small difference from another such alloy may not be real."]}}, "density_of_states": {"method": "Our sums over the same levels, in r²SCAN without spin, by our plane-wave PAW DFT code, each broadened by exp(−x²/s²) with s = 0.15 eV, and counting both spins.", "known_error": "It wasn't checked against measurements. A measured Sommerfeld coefficient is larger than the bare one, by the electrons' coupling to vibrations and spins.", "at_the_fermi_level_per_ev_and_atom": 0.91}, "run_times": ["r²SCAN ground state and Kubo–Greenwood sums in our DFT code (100 atoms): 291 s on 16 vCPUs (AMD EPYC)."]}